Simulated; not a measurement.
{"formula": "Mg2TeSe", "space_group": "I-42d", "property": "point defect", "of": {"defect": "Nd on Mg's site"}, "method": {"name": "r²SCAN+rVV10 supercell at one k-point, searched from several starting structures in PBEsol, corrected for its size, and set against HSE06's band edges, with the 4f electrons of Nd held in the core, as many as Nd³⁺ has", "program": "VASP 6.6.1, with our DFT code for the band edges and the permittivity, and pydefect 0.10.1 for the correction", "known_error": "This sort of defect wasn't checked systematically, but donors' levels deeper than 0.1 eV were 0.4 eV from measured ones on average, and anion vacancies' 0.6 eV; any level at which the 4f shell of Nd gains or loses an electron is missing, and so is any charge that needs one; formation energies were 0.5 eV off for Schottky and Frenkel pairs, nearly all in halides, and a like calculation of neutral oxygen vacancies was 0.8 eV off."}, "notes": ["Charges from +1 to −3 were calculated, in a supercell of 48 atoms whose images lie 11.6 Å apart. There, at one mean-value k-point, away from Γ, VASP relaxed 16 defect structures with PBEsol, and then, with r²SCAN+rVV10, the best at each charge that the defect held. A relaxation stops, often at its first step in the second functional, once it is predicted to gain under 4 meV more in the first or 8 meV in the second, and that gain is counted. One that runs out of steps may have up to 50 meV left. The size correction (after Kumagai and Oba) uses a static permittivity of 7.0 to 7.1 by axis.", "The 4f electrons of Nd are held in the core, so any band edge, level or trapping that they would bring is left out.", "The remaining notes are on the crystal's structure and ground state.", "The gap in r²SCAN+rVV10 is typically 20 to 30% too narrow, by our tests.", "With spin–orbit coupling a gap in r²SCAN+rVV10 is usually too narrow, so it needn't be nearer the real one than the gap without."], "caution": "Some of these results are doubtful; see the notes after them.", "values": {"host_band_gap_eV": 3.27, "stable_charges": [1, 0], "further_charges_may_be_stable": true, "transition_levels": [{"charges": "+1/0", "above_valence_band_eV": 2.48, "below_conduction_band_eV": 0.79, "kind": "electron localised at the defect"}], "formation_energy_with_fermi_level_at_valence_band_top_eV": {"+1": -0.85, "0": 1.62, "-1": 5.47}, "formation_energy_with_fermi_level_in_mid_gap_eV": 0.78, "growth_for_these_energies": {"favours_the_defect": "most", "chemical_potentials_from_elements_at_0_K_eV": {"Nd": -1.36, "Mg": 0.0}, "in_equilibrium_with": ["the phases into which the crystal would decompose, in its place", "solid MgSe from the Materials Project", "solid MgTe from the Materials Project", "solid Nd₂TeSe from Alexandria"]}, "unpaired_electrons_outside_4f_shells": {"+1": 0, "0": 1}, "capture_of_a_carrier": {"charge_before": 0, "captures": "hole", "zero_phonon_line_eV": 2.47, "relaxation_energy_eV": 0.36, "mean_phonon_energy_meV": 21, "huang_rhys_factor": null, "classical_barrier_to_nonradiative_capture_eV": 3.13, "emission_peak_if_radiative_eV": 2.12, "emission_width_at_300_K_eV": 0.33}}, "structure": {"cell": {"a": 6.189, "c": 12.314}, "sites": [["Mg", "8d", 0.2773, 0.25, 0.125], ["Te", "4a", 0, 0, 0], ["Se", "4b", 0, 0, 0.5]], "relaxed_in": "r²SCAN+rVV10", "starting_structure": "a calculated one from the Alexandria database"}, "ground_state": {"method": "r²SCAN+rVV10", "program": "our DFT code", "energy_above_hull_meV_per_atom": 22, "magnetic_order": "none"}, "notes_on_the_results": {"notes": ["Aligned by the mean electrostatic potential, HSE06's valence-band top lies 0.29 eV below r²SCAN+rVV10's, and its conduction-band bottom 0.01 eV below r²SCAN+rVV10's, whose gap is 2.98 eV with the supercell's settings. These values leave out spin–orbit coupling, which narrows the ground state's gap by 0.17 eV. Unless it is said below, a deep level stays put while those edges move, so its depth changes by that edge's shift.", "At the level (+1/0) the electron is localised on a single Nd (one with 2 Se and 2 Te neighbours). Its energy is taken from the orbital that it fills, in the distorted cell with that orbital empty, since r²SCAN would spread it out, and moves with the conduction-band bottom from r²SCAN to HSE06. It isn't known whether the defect can turn negative, since no starting structure put a second electron into the first one's distortion.", "At a charge of +1, it has 2 Se at 2.84 Å and 2 Te at 3.04 Å, where Mg had 2 Se at 2.58 Å and 2 Te at 2.78 Å. At a charge of 0 the defect has the localised electron. 81% of its orbital is on one Nd. The Nd's 2 bonds to Se, of 2.84 Å, shorten by 0.01 Å, and its 2 bonds to Te, of 3.04 Å, lengthen by 0.08 Å. The Nd moves 0.38 Å relative to those neighbours.", "At a charge of −1 it or the atoms near it can rearrange, but the best such structure that was found misses being stable by 0.58 eV where it comes nearest: it has 2 Se at 2.86 to 2.91 Å, 2 Te at 3.09 to 3.26 Å and 2 Mg at 3.28 to 3.44 Å, where Mg had 2 Se at 2.58 Å and 2 Te at 2.78 Å, and lies 0.7 Å off the site.", "These energies put the crystal 22 meV per atom above its competing phases of other formulas, which is within the functional's error, so it is taken as level with them, which narrows the chemical potentials' range or fixes them.", "At a charge of 0 the defect can capture a hole from the valence-band top, which frees 2.47 eV. The atoms then move, by 8.3 amu^½ Å in mass-weighted distance, and give 0.36 eV to phonons, so the emission peaks at 2.12 eV. Of that relaxation, 0.11 eV is the correction for the cell's size, mostly for the ions' polarisation beyond it. The motion and its forces are only those within the cell. By the forces that set off that motion, the phonons' mean energy is 21 meV, and so the Huang–Rhys factor is 17. That makes the band 0.20 eV wide at half its height in the cold, and 0.33 eV at 300 K. The two states' parabolas cross 3.1 eV up, which is the classical barrier to capture without light. Any error in HSE06's gap passes into these energies. Stiff modes rule the phonons' mean energy, and far softer ones the atoms' motion, so that Huang–Rhys factor can't be trusted. This isn't the light of a transition within Nd's own d or f shells, which wasn't calculated. In our tests in GaN, this method's emission peaks were 0.15 to 0.9 eV too low.", "With the Fermi level at the valence-band top, the formation energy is 9.29 eV at a charge of −2 and 13.46 eV at −3. By these runs those charges are never stable, and in a larger cell the defect may not keep them.", "With the Fermi level less than 0.85 eV above the valence-band top its energy is below zero, so it would form until it had pushed the Fermi level back.", "Only the nearest neighbours are listed, so longer bonds may be left out. HSE06 often makes so wide a gap too narrow, by a few tenths of an eV or, in the widest, by over 2 eV, so levels may lie further from one edge or both than is given, and one just inside the true gap may be missed. The edges' error also passes into the formation energies of charged states, and of those with a shallow or localised carrier.", "The remaining notes are on the crystal's structure and ground state.", "An estimate puts this formula's other structure higher. It rests on a stored DFT result in our DFT code's r²SCAN, shifted by a fit to the scale of our DFT code's r²SCAN+rVV10. Only the shift depends on a structure that a learned potential relaxed."]}, "run_times": {"this_property": ["Our DFT code, r²SCAN single point, 2 runs (8 atoms): 7 s (36 k-points) and 9 s (144 k-points) on 4 vCPUs (AMD EPYC).", "Our DFT code, r²SCAN single point with band energies, 3 runs (8 atoms): from 10 s (36 k-points, bands at 9 k-points) to 12 s (36 k-points, bands at 49 k-points) on 4 vCPUs (AMD EPYC), summing to 33 s.", "Our DFT code, HSE06 single point with band energies (8 atoms, 3×3×3 k-mesh, bands at 2 k-points): 22 s on 16 vCPUs (AMD EPYC).", "Our DFT code, r²SCAN DFPT Γ-point phonons, permittivity and Born charges with their ground state (8 atoms, 36 k-points, further k-points of its own for the field's response): 87 s on 4 vCPUs (AMD EPYC).", "pydefect, finite-size charge corrections, 23 runs: 2 to 5 s each on 4 vCPUs (AMD EPYC), summing to 67 s.", "Its runs, timed or not, include those on the perfect crystal, and any on an element, but not those behind its hull of competing phases."]}}